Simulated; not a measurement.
{"formula": "CaMg3Ta2N6", "space_group": "C2/m", "property": "electric field gradients and quadrupole couplings", "method": {"name": "r²SCAN", "program": "dft", "known_error": "In our tests on 74 crystals, 83 quadrupole couplings of various elements lay typically 10% from the measured ones, and within 25% four times in five, though small ones can be far off."}, "notes": ["The gradients are for atoms at rest. Vzz is the tensor's principal value of largest size. A coupling is the size of eQVzz/h, for the isotope's tabulated quadrupole moment Q (Stone, IAEA, INDC(NDS)-0833, 2021). A site's number counts its element's sites in the structure's order.", "Spin–orbit coupling is left out, which can move the gradients at and beside Ta. In our tests it moved some heavy elements' by next to nothing, and Bi's in Bi₂Se₃ by over half.", "The remaining notes are on the crystal's structure and ground state.", "The gap in r²SCAN is typically 20 to 30% too narrow, by our tests."], "caution": "Some of these results are doubtful; see the notes after them.", "values": {"sites": {"Ca": {"Vzz_1e21_V_per_m2": -3.07, "asymmetry": 0.64, "isotope": "43Ca", "quadrupole_coupling_size_MHz": 3.03, "highest_NQR_line_MHz": 0.62}, "Mg1": {"Vzz_1e21_V_per_m2": 2.6, "asymmetry": 0.11, "isotope": "25Mg", "quadrupole_coupling_size_MHz": 12.5, "highest_NQR_line_MHz": 3.75}, "Mg2": {"Vzz_1e21_V_per_m2": 0.26, "asymmetry": 0.47, "isotope": "25Mg", "quadrupole_coupling_size_MHz": 1.23, "highest_NQR_line_MHz": 0.356}, "Ta": {"Vzz_1e21_V_per_m2": -2.97, "asymmetry": 0.99, "isotope": "181Ta", "quadrupole_coupling_size_MHz": 227, "highest_NQR_line_MHz": 43.6}, "N1": {"Vzz_1e21_V_per_m2": -1.71, "asymmetry": 0.03, "Vzz_axis": "at 13° to its shortest bond (to Mg)", "isotope": "14N", "quadrupole_coupling_size_MHz": 0.843, "highest_NQR_line_MHz": 0.637}, "N2": {"Vzz_1e21_V_per_m2": -0.72, "asymmetry": 0.6, "Vzz_axis": "at 64° to its shortest bond (to Ta)", "isotope": "14N", "quadrupole_coupling_size_MHz": 0.354, "highest_NQR_line_MHz": 0.319}, "N3": {"Vzz_1e21_V_per_m2": -0.64, "asymmetry": 0.9, "Vzz_axis": "towards a neighbouring Ta", "isotope": "14N", "quadrupole_coupling_size_MHz": 0.315, "highest_NQR_line_MHz": 0.308}}}, "structure": {"cell": {"a": 14.153, "b": 3.116, "c": 6.251, "beta": 101.04}, "sites": [["Ca", "2a", 0, 0, 0], ["Mg", "2c", 0, 0, 0.5], ["Mg", "4i", 0.3265, 0, 0.1623], ["Ta", "4i", 0.342, 0, 0.663], ["N", "4i", 0.1722, 0, 0.1103], ["N", "4i", 0.1721, 0, 0.5753], ["N", "4i", 0.4805, 0, 0.7207]], "relaxed_in": "r²SCAN", "starting_structure": "a calculated one from the Alexandria database"}, "ground_state": {"method": "r²SCAN", "program": "dft", "energy_above_hull_meV_per_atom": 81, "magnetic_order": "none"}, "notes_on_the_results": {"notes": ["By Löwdin's projections, N1's p orbital along the axis of Vzz holds 1.57 electrons, and the two across it 1.50 each on average; N2's p orbital along the axis of Vzz holds 1.53 electrons, and the two across it 1.51 each on average; N3's p orbital along the axis of Vzz holds 1.51 electrons, and the two across it 1.48 each on average. These counts move charge from anions to cations, so they compare only between sites with like neighbours, and to about 0.03 electron. In our tests an imbalance of under 0.2 electron followed the gradient poorly.", "Where the asymmetry is near 1, Vzz's sign and axis say little."]}, "run_times": {"this_property": ["r²SCAN single point with electric field gradients (12 atoms, 288 k-points): 16 s on 4 vCPUs (AMD EPYC).", "r²SCAN single point (12 atoms, 288 k-points): 20 s on 4 vCPUs (AMD EPYC).", "Together these used 2.4 vCPU-minutes."]}}